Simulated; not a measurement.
{"formula": "K3HSe2O8", "space_group": "C2/c", "property": "Seebeck coefficient against doping and temperature", "of": {"carriers": "holes"}, "method": {"name": "Boltzmann equation at a constant relaxation time, on r²SCAN's bands with spin–orbit coupling", "program": "The DFT code and BoltzTraP2 26.3.1", "known_error": "In our only tests with gaps over 1 eV in r²SCAN, on three oxides and TiCoSb, whose gaps reach 2.2 eV, it fell short of all 14 measured coefficients, typically by a third. Our checks add no k-points between the lines that a note describes, so a value can occasionally be off by several times what they show, above all where many bands cross near an edge, as in a supercell."}, "notes": ["Each mass is that of one parabolic band with as many holes and the same conductivity or Seebeck coefficient.", "While one sign of carrier conducts, the coefficient depends on how the relaxation time changes with energy, and not on its length. The second set of values has scattering in proportion to the density of states, which in doped crystals missed measurements by more, nearly always falling short, and sometimes had the wrong sign.", "Doping only moves the Fermi level in the static crystal's bands, which is crude at 10²¹ per cm³. Phonon drag and polarons are left out, and whether the crystal can be so doped or so heated isn't calculated.", "The remaining notes are on the crystal's structure and ground state.", "The gap in r²SCAN is typically 20 to 30% too narrow, by our tests."], "caution": "Some of these results are doubtful; see the notes after them.", "values": {"net_doping_per_cm3": [1e+18, 1e+19, 1e+20, 1e+21], "seebeck_coefficient_microvolt_per_K": {"300 K": [694, 496, 299, 121], "600 K": [787, 588, 391, 198], "900 K": [836, 637, 439, 243]}, "seebeck_coefficient_with_scattering_by_density_of_states_microvolt_per_K": {"300 K": [655, 456, 257, 57], "600 K": [732, 534, 336, 138], "900 K": [785, 587, 389, 192]}, "seebeck_coefficient_by_axis_microvolt_per_K": {"best conducting": {"300 K": [691, 493, 296, 113], "600 K": [780, 582, 384, 192], "900 K": [830, 631, 433, 237]}, "second": {"300 K": [693, 495, 298, 122], "600 K": [786, 587, 390, 197], "900 K": [831, 632, 434, 238]}, "third": {"300 K": [870, 672, 470, 248], "600 K": [888, 690, 491, 289], "900 K": [927, 729, 530, 332]}}, "conductivity_over_relaxation_time_1e18_per_ohm_m_s": {"300 K": [0.0052, 0.052, 0.51, 3.9], "600 K": [0.0026, 0.025, 0.25, 2.2], "900 K": [0.0016, 0.016, 0.15, 1.4]}, "conductivity_over_relaxation_time_by_axis_1e18_per_ohm_m_s": {"best conducting": {"300 K": [0.0083, 0.082, 0.8, 6.1], "600 K": [0.0039, 0.039, 0.38, 3.3], "900 K": [0.0023, 0.023, 0.23, 2.1]}, "second": {"300 K": [0.0071, 0.071, 0.69, 5.3], "600 K": [0.0035, 0.035, 0.34, 3.0], "900 K": [0.0021, 0.021, 0.21, 1.9]}, "third": {"300 K": [0.00019, 0.002, 0.021, 0.3], "600 K": [0.00028, 0.0028, 0.028, 0.29], "900 K": [0.00027, 0.0027, 0.027, 0.27]}}, "fermi_level_below_the_valence_band_top_eV": {"300 K": [-0.16, -0.1, -0.04, 0.04], "600 K": [-0.38, -0.26, -0.14, -0.02], "900 K": [-0.63, -0.45, -0.28, -0.09]}, "conductivity_mass_in_electron_masses": {"300 K": [5.4, 5.4, 5.6, 7.3], "600 K": [11, 11, 11, 13], "900 K": [18, 18, 18, 20]}, "seebeck_mass_in_electron_masses": {"300 K": [4.7, 4.7, 4.7, 4.5], "600 K": [4.8, 4.8, 4.8, 4.7], "900 K": [4.7, 4.7, 4.7, 4.6]}, "highest_power_factor_over_relaxation_time_1e10_W_per_m_K2_s": {"300 K": 6.4, "600 K": 8.6, "900 K": 8.4}, "doping_at_that_power_factor_per_cm3": {"300 K": 5e+20, "600 K": 1e+21, "900 K": 1e+21}, "seebeck_coefficient_at_that_power_factor_microvolt_per_K": {"300 K": 174, "600 K": 198, "900 K": 243}, "gap_of_these_bands_eV": 4.65}, "structure": {"cell": {"a": 14.928, "b": 5.904, "c": 10.088, "beta": 103.78}, "sites": [["K", "4e", 0, 0.2391, 0.25], ["K", "8f", 0.1947, 0.2662, 0.6518], ["H", "4a", 0, 0, 0], ["Se", "8f", 0.1166, 0.2293, 0.9612], ["O", "8f", 0.0015, 0.1739, 0.9364], ["O", "8f", 0.1287, 0.4624, 0.8808], ["O", "8f", 0.155, 0.2506, 0.1267], ["O", "8f", 0.1592, 0.0082, 0.9001]], "relaxed_in": "r²SCAN", "starting_structure": "a measured one from the Crystallography Open Database"}, "ground_state": {"method": "r²SCAN", "program": "dft", "energy_above_hull_meV_per_atom": 0, "magnetic_order": "none"}, "notes_on_the_results": {"notes": ["The holes are so heavy that they may hop rather than move in bands, which the calculation assumes.", "The bands have a gap of 4.65 eV, against a gap of 4.65 eV without spin–orbit coupling.", "Within 0.3 eV of their top, the valence bands have maxima at Γ (one valley), at the zone-boundary point k = (1, 0, 0) (one valley, shared by 2 bands, 0.08 eV lower), at the zone-boundary point k = (0, 0, 0.5) (one valley, 0.17 eV lower), at a point near k = (0.19, 0, 0.36) (2 valleys, 0.20 eV lower) and further off at other points. Here k is in the reciprocal axes of the conventional cell. Valleys with a barrier of under 15 meV between them count as one. Where two bands cross, the interpolation can make the crossing look like a valley.", "The sums count the calculated bands' states within 1.2 eV of the band edges, with BoltzTraP2's limit on the Fermi function's argument (fd._FD_XMAX) set to 60. For the second set, our script finds the mean squared velocity at each energy in bins of 0.005 meV, on up to eight randomly shifted k-meshes.", "BoltzTraP2 interpolated the bands from 469 k-points that symmetry leaves distinct, and misses further points near the edges by about 1 meV. The crystal's lattice planes lie up to 9.8 Å apart, so each k-point near a band edge was put on a line of 16 across the zone, at right angles to those planes. As a check, the sums were repeated with lines of half as many, and with a Fourier series that is smoother from one line to the next, each time with other random shifts. That changes the given tables of Seebeck coefficients and conductivities by 3% or less, with a coefficient's size taken as at least 86 μV/K and at most 500.", "The values without an axis are for grains of all orientations side by side. In so low a symmetry the axes are the conductivity's principal ones, which are found anew at each doping and temperature. It can conduct under 5% as well along the third as it does at best, so the coefficient there is of little use.", "The highest power factor is sought among the dopings of 10¹⁷ to 10²¹ per cm³ that give the coefficient the carriers' own sign, and leave the Fermi level within 0.5 eV of the gap. At 600 and 900 K it is still rising at one of those limits."]}, "run_times": {"this_property": ["r²SCAN+SOC single point with band energies, 3 runs (28 atoms, 24 k-points): from 20 s (bands at 5 k-points) to 86 s (bands at 71 k-points) on 16 vCPUs (Intel Xeon), summing to 2.4 min.", "r²SCAN+SOC single point with band energies, 3 runs (28 atoms, 24 k-points): from 97 s (bands at 131 k-points) to 6.5 min (bands at 130 k-points) on 16 vCPUs (Intel Xeon), summing to 12 min.", "BoltzTraP2, band interpolation and Boltzmann transport, 3 runs (28 atoms, 20 bands): from 24 s to 29 s (both of those: 469 irreducible k-points) on 4 vCPUs (AMD EPYC), summing to 77 s.", "BoltzTraP2, band interpolation and search for valleys (28 atoms, 20 bands, 83 irreducible k-points): 2 s on 4 vCPUs (AMD EPYC).", "Together these used 3.9 vCPU-hours."]}}